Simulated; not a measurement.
{"formula": "SnS2", "space_group": "R-3m", "property": "point defect", "of": {"defect": "Sm on Sn's site", "site": ["Sn", "6c", 0, 0, 0.4445]}, "method": {"name": "r²SCAN+rVV10 supercell at one k-point, searched from several starting structures in PBEsol, corrected for its size, and set against HSE06's band edges, with the 4f electrons of Sm held in the core, as many as Sm³⁺ has", "program": "VASP 6.6.1, with our DFT code for the band edges and the permittivity, and pydefect 0.10.1 for the correction", "known_error": "This sort of defect wasn't checked systematically, but donors' levels deeper than 0.1 eV were 0.4 eV from measured ones on average, and anion vacancies' 0.6 eV; any level at which the 4f shell of Sm gains or loses an electron is missing, and so is any charge that needs one, and localised holes were up to 0.8 eV too deep; formation energies were 0.5 eV off for Schottky and Frenkel pairs, nearly all in halides, and a like calculation of neutral oxygen vacancies was 0.8 eV off."}, "notes": ["Charges from +1 to −1 were calculated, in a supercell of 63 atoms whose images lie 9.7 Å apart. There, at one mean-value k-point, away from Γ, VASP relaxed eleven defect structures with PBEsol, and then, with r²SCAN+rVV10, the best at each charge that the defect held. A relaxation stops, often at its first step in the second functional, once it is predicted to gain under 4 meV more in the first or 8 meV in the second, and that gain is counted. One that runs out of steps may have up to 50 meV left. The size correction (after Kumagai and Oba) uses a static permittivity of 5.6 to 16.9 by axis. Of two sites it is on the one that is lowest at a charge of −1, by 0.06 eV in PBEsol. Its other charges were started only there, and on another site its levels may differ.", "The competing phases have Sm only as trivalent, so a real phase with another valence could raise the defect's least cost.", "The 4f electrons of Sm are held in the core, so any band edge, level or trapping that they would bring is left out.", "This Sm has no valence electron left to give once the defect's charge is −1, so at +1 the further holes are on the host's atoms. Only the nearest neighbours are listed, so longer bonds may be left out.", "The remaining notes are on the crystal's structure and ground state.", "The gap in r²SCAN+rVV10 is typically 20 to 30% too narrow, by our tests."], "caution": "Some of these results are doubtful; see the notes after them.", "structure": {"cell": {"a": 3.661, "c": 53.699}, "sites": [["Sn", "3a", 0, 0, 0], ["Sn", "6c", 0, 0, 0.4445], ["S", "6c", 0, 0, 0.1385], ["S", "6c", 0, 0, 0.2494], ["S", "6c", 0, 0, 0.3606]], "relaxed_in": "r²SCAN+rVV10", "starting_structure": "a calculated one from the Materials Cloud three-dimensional crystals database, as copied in the data set Massive Atomic Diversity"}, "values": {"host_band_gap_eV": 2.27, "stable_charges": [0, -1], "further_charges_may_be_stable": true, "transition_levels": [{"charges": "0/-1", "above_valence_band_eV": 0.69, "below_conduction_band_eV": 1.58, "kind": "hole localised at the defect"}], "formation_energy_with_fermi_level_at_valence_band_top_eV": {"0": 2.4, "-1": 3.08}, "formation_energy_with_fermi_level_in_mid_gap_eV": 1.95, "growth_for_these_energies": {"favours_the_defect": "most", "chemical_potentials_from_elements_at_0_K_eV": {"Sm": -6.14, "Sn": -1.49}, "in_equilibrium_with": ["solid SmS₂ from the Materials Project"]}, "unpaired_electrons_outside_4f_shells": {"0": 1, "-1": 0}}, "ground_state": {"method": "r²SCAN+rVV10", "program": "our DFT code", "energy_above_hull_meV_per_atom": 0, "magnetic_order": "none"}, "notes_on_the_results": {"notes": ["Aligned by the mean electrostatic potential, HSE06's valence-band top lies 0.39 eV below r²SCAN+rVV10's, and its conduction-band bottom 0.19 eV above r²SCAN+rVV10's, whose gap is 1.69 eV with the supercell's settings. These values leave out spin–orbit coupling, which hardly changes the ground state's gap. Unless it is said below, a deep level stays put while those edges move, so its depth changes by that edge's shift.", "At the level (0/−1) the hole is localised on a pair of S that were 3.83 Å apart. Its energy is taken from the orbital that it empties, in the distorted cell with that orbital filled, since r²SCAN would spread it out, and moves with the valence-band top from r²SCAN to HSE06. In our tests holes that spread this far over their neighbours came out 0.2 to 0.3 eV too deep in a cell of the usual size.", "At a charge of −1, it has 6 S at 2.73 to 2.83 Å, where Sn had 6 S at 2.57 Å, and lies 0.3 Å off the site. At a charge of +1, it has 6 S at 2.68 to 2.94 Å, where Sn had 6 S at 2.57 Å, and lies 0.8 Å off the site. At a charge of 0 the defect has the localised hole. It is shared by two S, which close from 3.83 to 3.54 Å and hold 23% and 19% of its orbital.", "The following capture's numbers are only for information, and aren't settled, since the carrier is loosely trapped, and in GaN such a one's emission came out 0.8 eV too low. At a charge of 0 the defect can capture an electron from the conduction-band bottom, which frees 1.58 eV. The atoms then move, by 4.9 amu^½ Å in mass-weighted distance, and give 0.32 eV to phonons, so the emission peaks at 1.26 eV. Of that relaxation, 0.16 eV is the correction for the cell's size, mostly for the ions' polarisation beyond it. The motion and its forces are only those within the cell. By the forces that set off that motion, the phonons' mean energy is 25 meV, and so the Huang–Rhys factor is 13. That makes the band 0.21 eV wide at half its height in the cold, and 0.31 eV at 300 K. The two states' parabolas cross 1.3 eV up, which is the classical barrier to capture without light. Any error in HSE06's gap passes into these energies.", "The energy at a charge of +1 turns on whether one of its orbitals shifts with a band edge from r²SCAN to HSE06, so neither that nor its levels are settled. Whether a charge more positive than 0 is stable isn't known, since that turns on an energy that this method can't give.", "These numbers aren't settled, and are only for information. With the Fermi level at the valence-band top, the formation energy came out at 2.01 eV at a charge of +1. Counted from the valence-band top, the runs put the level (+1/0) at 0.38 eV."]}, "run_times": {"this_property": ["Our DFT code, r²SCAN single point, 2 runs (9 atoms): 4 s (49 k-points) and 8 s (200 k-points) on 4 vCPUs (AMD EPYC).", "Our DFT code, r²SCAN single point with band energies, 3 runs (9 atoms): from 6 s (49 k-points, bands at 28 k-points) to 8 s (49 k-points, bands at 39 k-points) on 4 vCPUs (AMD EPYC), summing to 21 s.", "Our DFT code, HSE06 single point with band energies (9 atoms, 49 k-points, bands at 2 k-points): 26 s on 16 vCPUs (AMD EPYC).", "Our DFT code, r²SCAN DFPT Γ-point phonons, permittivity and Born charges with their ground state (9 atoms, 100 k-points, further k-points of its own for the field's response): 23 s on 16 vCPUs (AMD EPYC).", "pydefect, finite-size charge corrections, 19 runs: 2 to 7 s each on 4 vCPUs, summing to 76 s.", "Its runs, timed or not, include those on the perfect crystal, and any on an element, but not those behind its hull of competing phases."]}}